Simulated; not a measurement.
{"subject": "Diffusion of one Bi adatom on Ir(111)", "series": ["Adatoms on Ir(111), in which the adatom changes", "Bi adatoms on metals' close-packed faces, in which the substrate's metal changes"], "substrate": "The cell has Ir₆₄ and one adatom, in 10.84 × 10.84 Å at 60°, and is 22.1 Å high. It was cut from the fcc crystal (a = 3.834 Å in r²SCAN+rVV10), with close-packed rows along x, and its lowest 32 atoms are held. The clean slab was relaxed in each semilocal method, also from one random shake, which found nothing lower by over 0.02 eV. No other reconstruction was tried, whatever the real face does.", "method": {"r²SCAN+rVV10": "Plane-wave PAW in the DFT code, with a cutoff of 570 eV (the middle of a smooth one), 3 × 3 k-points centred on Γ, Gaussian smearing of 0.15 eV extrapolated to zero, and a dipole correction. Sites and saddles were run without spin, unless a test of each found a lower magnetic state. Each site and saddle is converged to 0.03 eV/Å on DFT's own forces, and each saddle's DFT curvature along its path is negative or nearly zero, unless a doubt says otherwise. Forces had an SCF tolerance of 1e-6 eV an atom, which is looser than the default. Each energy had the default, and the program's search for lower electronic states.", "PBEsol": "Converged in the same way at its own lattice constant (-0.1%), with a cutoff of 420 eV. Its points began at r²SCAN+rVV10's, and it had no search of its own for other sites or paths.", "RPBE": "Converged in the same way at its own lattice constant (+1.4%), with a cutoff of 420 eV. Its points began at r²SCAN+rVV10's, and it had no search of its own for other sites or paths.", "search": "The learned potential PET-MAD-S v1.6.0, corrected to this case's 11 r²SCAN+rVV10 points, proposed the structures. From 6 unlike places it found 2 sites and traced 1 path between sites, and 4 exchanges with one surface atom, of which DFT followed the lowest if it came within about 0.6 eV of the hops. Every energy here is DFT's, but which sites a saddle joins, and the stability of each point in other directions, rest on that corrected potential. An exchange that DFT didn't follow can still end far below the adatom's lowest site.", "left_out": "The energies have no zero-point or thermal part, and no spin–orbit coupling. The cell is neutral, and the surface has no defects but those named."}, "known_errors": ["Against 87 measured barriers on flat faces, mostly of metals, r²SCAN+rVV10's median error is 26% (0.08 eV), more often too high than too low, which misses our mark of 20%. Between cases that share an adatom or a substrate and differ by over 0.1 eV, it has the right order in 169 of 186 pairs, with a mean error of 47% of the mean difference. The measurements have errors too, and those of different laboratories sometimes differ severalfold. On the 67 that all three have, the median errors are 25% in r²SCAN+rVV10, 26% in PBEsol and 19% in RPBE.", "Against 26 measured adsorption energies of metal atoms, nearly all on metals, r²SCAN+rVV10's median error is 26% (0.53 eV; always guessing the measured median gives 15%), and it binds too strongly in 21. That misses our mark of 10%.", "A harder search from other starts, begun on another potential, was made for 24 random cases of this sort. It changed none of 31 barriers by over 0.03 eV, and 2 more had a value in only one of the searches. Rearranged structures are only met by chance, and it met one over 0.1 eV below the usual search's lowest in 1 of those cases. In one its lowest site was 1.6 eV (20%) higher.", "In 15 random cases on flat metals, two more layers with a finer k-mesh and more vacuum changed barriers by a mean of 0.01 eV (2% of their mean size) and at most 0.03 eV, and adsorption energies by a mean of 0.04 eV (1% or less of their mean size) and at most 0.14 eV. In 1 case the larger cell gave no barrier. In one more the two cells' lowest sites were unlike structures, 2.8 eV apart.", "In 11 random cases on flat metals, a wider cell changed barriers by a mean of 0.01 eV (3% of their mean size) and at most 0.07 eV, and adsorption energies by a mean of 0.04 eV (1% of their mean size) and at most 0.11 eV. In one more the two cells' lowest sites were unlike structures, 1.1 eV apart."], "meanings": "An adsorption energy is from the clean slab and the free atom, and is negative where the atom binds. A barrier for hopping is the highest saddle on the lowest route that was found from the adatom's lowest site to a copy of it, less that site's energy. A structure counts as rearranged, and not as a site, if an atom of the slab has left its place, or if the adatom lies over 2 Å below where it would touch the slab from above (by covalent radii).", "energies_eV": {"barrier for hopping, in the easiest direction": {"r²SCAN+rVV10": 0.266, "PBEsol": 0.242, "RPBE": 0.228}, "adsorption energy": {"r²SCAN+rVV10": -4.391, "PBEsol": -4.617, "RPBE": -3.646}}, "agreement_between_methods": ["The barrier for hopping spans 0.038 eV among these 3 methods, or 15% of their mean size.", "The adsorption energy spans 0.971 eV among these 3 methods, or 23% of their mean size.", "They agree on the sign of each energy that more than one of them gives."], "rates_per_second": {"about": "At 25, 100, 250 and 400 °C, for crossing one copy of that saddle from the site that its barrier counts from, by transition-state theory with no tunnelling or recrossing. Every method takes r²SCAN+rVV10's prefactors, which treat the adatom alone, on a held slab, as a quantum harmonic oscillator. The prefactors haven't been checked against measurements, and an error of 0.1 eV in a barrier changes a rate 49-fold at 25 °C and 5.6-fold at 400 °C.", "hopping, in the easiest direction": {"prefactor": "1.5e12, 1.5e12, 1.5e12, 1.5e12 (from vibrations of 1.9, 1.9 and 4.3 THz at the site, and 2.4 and 4.3 THz across the saddle)", "r²SCAN+rVV10": "4.8e7, 3.9e8, 4.2e9, 1.5e10", "PBEsol": "1.2e8, 8.2e8, 7.1e9, 2.3e10", "RPBE": "2.1e8, 1.3e9, 9.7e9, 3.0e10", "fastest_over_slowest": "4.4, 3.3, 2.3, 1.9"}}, "routes_in_r²SCAN+rVV10": {"barrier for hopping, in the easiest direction": "Routes of this height span the whole plane. On the corrected potential one of them has 2 moves, of 1.6 and 1.6 Å, and advances by (1.4, -2.4) Å."}, "sites_and_saddles_in_r²SCAN+rVV10": {"lowest site": {"place": "an fcc hollow (above no atom of the second layer)", "nearest_neighbours_A": "3 Ir at 2.70", "height_over_the_clean_slab's_outermost_atom_A": 2.22, "most_displaced_atom_of_the_slab": "Ir, by 0.07 Å", "adatom's_Bader_charge_e": 0.6, "adatom's_Hirshfeld_moment_muB": 0.0, "change_in_the_work_function_eV": -0.61, "atoms_around_the_adatom_A": "Bi 0.00 0.00 0.00; Ir 1.39 -0.80 -2.17; Ir 0.00 1.61 -2.17; Ir -1.39 -0.80 -2.17; Ir 0.00 -3.16 -2.21; Ir 2.74 1.58 -2.21; Ir -2.74 1.58 -2.21"}, "saddle of the hop": {"energy_over_the_lowest_site_eV": 0.266, "place": "a bridge", "nearest_neighbours_A": "2 Ir at 2.64", "height_over_the_clean_slab's_outermost_atom_A": 2.24, "most_displaced_atom_of_the_slab": "Ir, by 0.08 Å", "adatom's_Bader_charge_e": 0.6, "adatom's_Hirshfeld_moment_muB": 0.0, "change_in_the_work_function_eV": -0.65, "adatom's_rough_share_of_the_motion_along_the_path": 0.94, "atoms_around_the_adatom_A": "Bi 0.00 0.00 0.00; Ir 0.71 -1.24 -2.21; Ir -0.72 1.23 -2.21; Ir 2.04 1.18 -2.17; Ir -2.05 -1.18 -2.19; Ir 3.41 -1.19 -2.24; Ir 0.68 3.54 -2.24; Ir -0.69 -3.55 -2.23; Ir -3.42 1.18 -2.23"}, "other site 1": {"energy_over_the_lowest_site_eV": 0.023, "place": "an hcp hollow (above an atom of the second layer)", "nearest_neighbours_A": "3 Ir at 2.70", "height_over_the_clean_slab's_outermost_atom_A": 2.22, "most_displaced_atom_of_the_slab": "Ir, by 0.08 Å", "adatom's_Bader_charge_e": 0.61, "adatom's_Hirshfeld_moment_muB": 0.0, "change_in_the_work_function_eV": -0.62, "atoms_around_the_adatom_A": "Bi 0.00 0.00 0.00; Ir 1.41 0.81 -2.16; Ir -1.41 0.81 -2.16; Ir 0.00 -1.62 -2.16; Ir 2.73 -1.58 -2.22; Ir 0.00 3.16 -2.22; Ir -2.73 -1.58 -2.22"}}, "clean_surface": {"work_function_eV": {"r²SCAN+rVV10": 5.57, "PBEsol": 5.57, "RPBE": 5.31}, "top_layer's_d_band_centre_from_the_Fermi_level_eV": {"r²SCAN+rVV10": {"Ir": -2.32}}}, "free_atom": {"moment_muB": {"r²SCAN+rVV10": 3.0, "PBEsol": 3.0, "RPBE": 3.0}}, "run_times": ["r²SCAN+rVV10 relaxation of a bulk metal in the DFT code (1 atoms): 12 s on 8 vCPUs (AMD EPYC).", "r²SCAN+rVV10 relaxation of a clean slab (64 atoms): 551 s on 16 vCPUs (AMD EPYC).", "search for sites and paths on the learned potential PET-MAD-S v1.6.0 (65 atoms): 236 s on 8 vCPUs (AMD EPYC).", "r²SCAN+rVV10 single points that steer the search in the DFT code (65 atoms): 585 s on 16 vCPUs (Intel Xeon).", "search for sites and paths on the learned potential PET-MAD-S v1.6.0, corrected to the DFT points so far, 2 runs (65 atoms): 151 to 423 s each on 8 vCPUs (AMD EPYC, Intel Xeon).", "r²SCAN+rVV10 points that settle a minimum, and its search for lower states, in the DFT code, 2 runs (65 atoms): 1,101 to 1,489 s each on 16 vCPUs (Intel Xeon).", "r²SCAN+rVV10 points that settle a saddle, and its search for lower states, in the DFT code (65 atoms): 794 s on 16 vCPUs (AMD EPYC).", "r²SCAN+rVV10 single point of a clean slab, with the search for lower states, in the DFT code (64 atoms): 474 s on 16 vCPUs (AMD EPYC).", "r²SCAN+rVV10 states of a free atom in the DFT code (1 atoms): 66 s on 8 vCPUs (AMD EPYC).", "r²SCAN+rVV10 single points for the adatom's vibrations in the DFT code, 2 runs (65 atoms): 419 to 434 s each on 16 vCPUs (AMD EPYC, Intel Xeon).", "PBEsol relaxation of a bulk metal in the DFT code (1 atoms): 8 s on 8 vCPUs (AMD EPYC).", "PBEsol relaxation of a clean slab, 2 runs (64 atoms): 17 to 185 s each on 16 vCPUs (AMD EPYC).", "PBEsol single point of a clean slab, with the search for lower states, in the DFT code (64 atoms): 175 s on 16 vCPUs (AMD EPYC).", "PBEsol states of a free atom in the DFT code (1 atoms): 13 s on 8 vCPUs (AMD EPYC).", "PBEsol points that settle a minimum, and its search for lower states, in the DFT code, 2 runs (65 atoms): 365 to 472 s each on 16 vCPUs (Intel Xeon).", "PBEsol points that settle a saddle, and its search for lower states, in the DFT code (65 atoms): 318 s on 16 vCPUs (AMD EPYC).", "RPBE relaxation of a bulk metal in the DFT code (1 atoms): 9 s on 8 vCPUs (AMD EPYC).", "RPBE relaxation of a clean slab, 2 runs (64 atoms): 16 to 190 s each on 16 vCPUs (AMD EPYC).", "RPBE single point of a clean slab, with the search for lower states, in the DFT code (64 atoms): 210 s on 16 vCPUs (AMD EPYC).", "RPBE states of a free atom in the DFT code (1 atoms): 14 s on 8 vCPUs (AMD EPYC).", "RPBE points that settle a minimum, and its search for lower states, in the DFT code, 2 runs (65 atoms): 407 to 629 s each on 16 vCPUs (Intel Xeon).", "RPBE points that settle a saddle, and its search for lower states, in the DFT code (65 atoms): 208 s on 16 vCPUs (AMD EPYC)."]}